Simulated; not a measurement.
{"formula": "Pd6Au5In", "space_group": "Cmmm", "property": "Mössbauer parameters", "of": {"nucleus": "197Au"}, "method": {"name": "r²SCAN", "program": "dft", "known_error": "Those of linear gold(I) were 11 to 38% too small, and those of square-planar gold(III) up to 1.9 mm/s off, most of all where the measured one is near zero."}, "notes": ["Spin–orbit coupling is left out, which can move the gradients at and beside Au and In. In our tests it moved some heavy elements' by next to nothing, and Bi's in Bi₂Se₃ by over half."], "caution": "Some of these results are doubtful; see the notes after them.", "structure": {"cell": {"a": 4.244, "b": 12.695, "c": 7.288}, "sites": [["Pd", "4k", 0, 0, 0.2556], ["Pd", "8n", 0, 0.3348, 0.2502], ["Au", "2b", 0.5, 0, 0], ["Au", "4i", 0, 0.1659, 0], ["Au", "4j", 0, 0.1697, 0.5], ["In", "2c", 0.5, 0, 0.5]], "relaxed_in": "r²SCAN", "starting_structure": "a guess, made by putting other elements into a known structure and scaling its cell"}, "values": {"sites": {"Au1": {"isomer_shift_mm_per_s": null, "quadrupole_splitting_mm_per_s": -0.27, "Vzz_1e21_V_per_m2": -2.46, "asymmetry": 0.41, "Vzz_axis": "along b"}, "Au2": {"isomer_shift_mm_per_s": null, "quadrupole_splitting_mm_per_s": 0.15, "Vzz_1e21_V_per_m2": 1.34, "asymmetry": 0.65, "Vzz_axis": "along b"}, "Au3": {"isomer_shift_mm_per_s": null, "quadrupole_splitting_mm_per_s": -0.22, "Vzz_1e21_V_per_m2": -2.08, "asymmetry": 0.04, "Vzz_axis": "along c"}}}, "ground_state": {"method": "r²SCAN", "program": "dft", "energy_above_hull_meV_per_atom": 1, "magnetic_order": "none"}, "notes_on_the_results": {"notes": ["The parameters are for atoms at rest. Velocities are for the γ ray of 77.3 keV. The splitting has the sign of eQVzz, for the ground level's tabulated quadrupole moment Q of +547 mb (Stone, IAEA, INDC(NDS)-0833, 2021). A site's number counts its element's sites in the structure's order.", "At Au1 the isomer shift comes out as +0.51 mm/s.", "At Au2 the isomer shift comes out as +0.57 mm/s.", "At Au2, a coarser mesh of k-points changes the quadrupole splitting by 0.01 mm/s.", "At Au3 the isomer shift comes out as +1.00 mm/s.", "By Löwdin's projections in the DFT code, Au1's d orbitals hold 9.74 electrons, and dxy + dx²−y² − (dxz + dyz)/2 − dz² is 0.00, with z along the axis of Vzz; Au2's d orbitals hold 9.75 electrons, and dxy + dx²−y² − (dxz + dyz)/2 − dz² is 0.00, with z along the axis of Vzz; Au3's d orbitals hold 9.71 electrons, and dxy + dx²−y² − (dxz + dyz)/2 − dz² is −0.01, with z along the axis of Vzz. These counts move charge from anions to cations, so they compare only between sites with like neighbours, and to about 0.03 electron. A positive imbalance makes Vzz more positive, but uneven p orbitals, which aren't counted, often outweigh it.", "The isomer shift is against a source in Pt, from the density at the nucleus by a straight line that is fitted to the measured shifts of 12 sites. It misses those by nearly a fifth of their range, so the shift isn't given as a value."]}, "run_times": {"this_property": ["r²SCAN single point with electric field gradients (12 atoms, 900 k-points): 2.6 min on 4 vCPUs (Intel Xeon).", "r²SCAN single point with electric field gradients on a coarser k-mesh as a check (12 atoms, 480 k-points): 47 s on 4 vCPUs (Intel Xeon).", "r²SCAN single point (12 atoms, 480 k-points): 28 s on 16 vCPUs (Intel Xeon).", "Together these used 21 vCPU-minutes."]}}